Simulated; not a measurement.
{"material": "amorphous Mg₀.₇Ti₀.₃O₀.₉₅N₀.₂₄ on GaN", "family": "amorphous insulators on GaN and silicon carbide", "design": {"channel": "GaN", "host": "Mg", "guest": "Ti", "share": 0.3, "nitrogen": 0.2}, "what": "one cell of amorphous Mg₀.₇Ti₀.₃O₀.₉₅N₀.₂₄", "formula": "Mg40Ti17N14O53", "method": "Quenched from the melt with the learned potential PET-MAD, which also gave the vibrations, and relaxed with its cell in r²SCAN (our DFT code). The gap with vibrations is from one snapshot, so its difference from the gap at rest is noisy. A gap is at Γ. It passes over one filled level for every 20 anions, and up to as many empty ones that are spread over fewer than ten atoms. The optical permittivity is from r²SCAN in VASP.", "check_against_measurements": {"summary": "Barriers for holes were compared with 18 photoemission values from three groups, mostly of simple oxides on GaN. A change of insulator within one group's values was 0.63 eV off, against 1.03 eV for predicting no change, but among the metal oxides alone it was hardly better than predicting no change. Barriers for electrons failed the same check (1.6 eV off, no better than no change), and oxynitrides, the interface's own dipole and the other properties are unchecked.", "properties": {"barrier for holes": {"bar": "missed, with an error in a change of 0.63 eV, where 0.5 was allowed and predicting no change gives 1.03", "least_change_taken_as_resolved": "0.65 eV"}}, "failed": {"barrier for electrons": "an error in a change of 1.63 eV, against a bar of 0.50 and 1.60 for predicting no change"}}, "known_limit": "Against 12 measured cases on GaN and SiC, ten of this method's conduction edges were within about 0.8 eV, as often high as low. MgO's was about 3 eV too low, and that of an oxide of Al and Ti 1.5 eV too high. So a change in the barrier for electrons between insulators was no better than predicting none.", "caveats": ["By our own rule, a cell is partly crystallised if its cations' strongest Bragg peak is over half a perfect crystal's. Glassy ones have 0.15 to 0.4 of it, and some lie between.", "The hybrid's gaps of these glasses can miss those of real films by about 2 eV either way. Silica's is 9.9 eV against a measured 8.9 (Afanas'ev and Stesmans, 2000), and MgO's barriers on GaN are 2.3 eV for holes and 0.1 for electrons, against a measured 1.2 and 2.8 (Supardan and colleagues, 2019)."], "quench_ps": 13.8, "partly_crystallised": false, "density_g_cm3": 3.183, "optical_permittivity_zz": 4.024, "gap_ev": {"r2scan": 3.05, "hse06": 4.02, "dielectric_dependent_pbe0": 4.755, "dielectric_dependent_pbe0_with_vibrations": 4.44}, "cations": {"Mg": {"anions_around": 4.55, "median_bond_angstrom": 2.036}, "Ti": {"anions_around": 4.882, "median_bond_angstrom": 1.909}}, "largest_force_left_ev_angstrom": 0.034, "structure_from_learned_potential": {"lattice_angstrom": [[11.393, 0.0, 0.0], [0.0, 11.393, 0.0], [0.0, 0.0, 11.393]], "sites_fractional": [["Ti", 0.9378, 0.6063, 0.0958], ["O", 0.2593, 0.1186, 0.1817], ["Ti", 0.0829, 0.7971, 0.7664], ["N", 0.0314, 0.1503, 0.0226], ["Mg", 0.9189, 0.1941, 0.6624], ["O", 0.7153, 0.4297, 0.5551], ["O", 0.1585, 0.5035, 0.5504], ["Mg", 0.0571, 0.4838, 0.9238], ["Mg", 0.7464, 0.6063, 0.5585], ["O", 0.2655, 0.2908, 0.4628], ["Ti", 0.9753, 0.3516, 0.199], ["O", 0.7601, 0.5748, 0.7374], ["Mg", 0.8907, 0.639, 0.8286], ["Mg", 0.4458, 0.3186, 0.6581], ["O", 0.6527, 0.8535, 0.124], ["Mg", 0.2963, 0.4652, 0.4413], ["O", 0.2293, 0.7836, 0.8406], ["Ti", 0.5386, 0.7308, 0.3347], ["O", 0.2298, 0.5657, 0.3173], ["Mg", 0.4302, 0.0866, 0.161], ["O", 0.4452, 0.4773, 0.548], ["O", 0.071, 0.9787, 0.2129], ["O", 0.2094, 0.5395, 0.8687], ["Mg", 0.9918, 0.8533, 0.007], ["O", 0.8241, 0.5987, 0.9829], ["O", 0.0758, 0.1113, 0.4408], ["Mg", 0.4921, 0.3685, 0.1518], ["Ti", 0.3671, 0.0557, 0.6787], ["N", 0.4122, 0.7471, 0.4431], ["N", 0.9819, 0.9317, 0.8123], ["O", 0.7452, 0.2818, 0.9611], ["Mg", 0.0669, 0.5542, 0.396], ["Mg", 0.6659, 0.1575, 0.5998], ["O", 0.9424, 0.4008, 0.0376], ["O", 0.3111, 0.3714, 0.7439], ["O", 0.3048, 0.911, 0.2828], ["Mg", 0.9061, 0.0687, 0.432], ["Mg", 0.839, 0.3426, 0.4487], ["O", 0.9349, 0.7544, 0.1425], ["N", 0.5358, 0.2585, 0.5101], ["Mg", 0.3002, 0.8264, 0.5877], ["O", 0.0286, 0.2043, 0.7959], ["Mg", 0.2296, 0.9382, 0.1296], ["Ti", 0.5876, 0.4175, 0.4535], ["N", 0.5988, 0.718, 0.6391], ["Ti", 0.6476, 0.6826, 0.7939], ["Mg", 0.2304, 0.482, 0.1706], ["O", 0.6607, 0.047, 0.9221], ["Mg", 0.2, 0.249, 0.7856], ["O", 0.3706, 0.7021, 0.982], ["Mg", 0.671, 0.1557, 0.0582], ["O", 0.5781, 0.81, 0.892], ["Mg", 0.4193, 0.1586, 0.93], ["Mg", 0.119, 0.0154, 0.5819], ["O", 0.9312, 0.0312, 0.6093], ["O", 0.7646, 0.2392, 0.7177], ["O", 0.992, 0.3943, 0.3574], ["N", 0.4913, 0.1609, 0.7532], ["O", 0.1053, 0.5629, 0.0752], ["Mg", 0.5673, 0.9643, 0.8021], ["Mg", 0.7276, 0.8922, 0.9696], ["O", 0.8594, 0.9486, 0.3139], ["O", 0.4693, 0.112, 0.3261], ["O", 0.2667, 0.2591, 0.95], ["O", 0.675, 0.0864, 0.2121], ["Mg", 0.4898, 0.5861, 0.0452], ["Ti", 0.2045, 0.6818, 0.9861], ["O", 0.6894, 0.3615, 0.3333], ["N", 0.4004, 0.9112, 0.7453], ["N", 0.6136, 0.597, 0.4052], ["Ti", 0.844, 0.9184, 0.6984], ["Ti", 0.7073, 0.9349, 0.2496], ["O", 0.7924, 0.8022, 0.8167], ["Mg", 0.0079, 0.4853, 0.6334], ["Mg", 0.3269, 0.4227, 0.9132], ["Mg", 0.7023, 0.5193, 0.2588], ["N", 0.3136, 0.0172, 0.5265], ["O", 0.4455, 0.3698, 0.3239], ["O", 0.9631, 0.3269, 0.5732], ["O", 0.904, 0.2057, 0.2256], ["Ti", 0.4082, 0.2363, 0.41], ["O", 0.6925, 0.9827, 0.6645], ["O", 0.1462, 0.9504, 0.9762], ["Mg", 0.7942, 0.4078, 0.7129], ["Mg", 0.918, 0.2759, 0.9189], ["O", 0.3711, 0.4626, 0.0723], ["Mg", 0.2526, 0.528, 0.6947], ["Mg", 0.6589, 0.1955, 0.8379], ["O", 0.8667, 0.9704, 0.0561], ["N", 0.2234, 0.0666, 0.781], ["O", 0.8386, 0.811, 0.5698], ["Ti", 0.4743, 0.6438, 0.5585], ["O", 0.869, 0.5186, 0.2117], ["N", 0.6075, 0.8842, 0.3733], ["O", 0.5058, 0.2154, 0.0702], ["O", 0.9484, 0.4431, 0.7977], ["N", 0.3894, 0.982, 0.0082], ["O", 0.4647, 0.7074, 0.1929], ["O", 0.3501, 0.6677, 0.6638], ["O", 0.918, 0.5846, 0.5138], ["Mg", 0.65, 0.1882, 0.3476], ["Mg", 0.4276, 0.9507, 0.3965], ["Mg", 0.2907, 0.731, 0.276], ["O", 0.0083, 0.6651, 0.7009], ["Mg", 0.9888, 0.839, 0.2762], ["N", 0.1143, 0.837, 0.6094], ["Ti", 0.9529, 0.0692, 0.1457], ["O", 0.7752, 0.1721, 0.4651], ["O", 0.0337, 0.7078, 0.9226], ["N", 0.1349, 0.3325, 0.1788], ["O", 0.6175, 0.4847, 0.1142], ["O", 0.5356, 0.5861, 0.8568], ["Mg", 0.6625, 0.8585, 0.5414], ["Mg", 0.4146, 0.7265, 0.8159], ["O", 0.1969, 0.7647, 0.1214], ["Ti", 0.0708, 0.0575, 0.8716], ["Mg", 0.7581, 0.4423, 0.0234], ["Mg", 0.1976, 0.0434, 0.337], ["Mg", 0.092, 0.2864, 0.4588], ["Mg", 0.4883, 0.8287, 0.0519], ["Ti", 0.2944, 0.9393, 0.8821], ["Ti", 0.9876, 0.7367, 0.542], ["Ti", 0.1779, 0.2146, 0.0828], ["O", 0.047, 0.7336, 0.3933]]}, "structure_after_r2scan": {"lattice_angstrom": [[11.244, -0.131, -0.02], [-0.131, 11.489, 0.043], [-0.02, 0.043, 11.429]], "sites_fractional": [["Ti", 0.9396, 0.6105, 0.0959], ["O", 0.2619, 0.1193, 0.1814], ["Ti", 0.0827, 0.7983, 0.7691], ["N", 0.0346, 0.1482, 0.0224], ["Mg", 0.9186, 0.1942, 0.6633], ["O", 0.7155, 0.4291, 0.5553], ["O", 0.1595, 0.5109, 0.552], ["Mg", 0.0562, 0.4791, 0.9274], ["Mg", 0.7459, 0.6043, 0.559], ["O", 0.2659, 0.2942, 0.4662], ["Ti", 0.9753, 0.3504, 0.1994], ["O", 0.7568, 0.5723, 0.7387], ["Mg", 0.8913, 0.6346, 0.8292], ["Mg", 0.4436, 0.3229, 0.6557], ["O", 0.6506, 0.8512, 0.124], ["Mg", 0.2937, 0.4678, 0.4441], ["O", 0.2314, 0.7846, 0.8433], ["Ti", 0.5368, 0.7291, 0.3355], ["O", 0.2279, 0.565, 0.3174], ["Mg", 0.4338, 0.0859, 0.1626], ["O", 0.4463, 0.4796, 0.548], ["O", 0.0716, 0.977, 0.2103], ["O", 0.2089, 0.5406, 0.8709], ["Mg", 0.9892, 0.8543, 0.0064], ["O", 0.825, 0.5952, 0.9834], ["O", 0.0762, 0.1081, 0.4359], ["Mg", 0.4935, 0.3671, 0.1504], ["Ti", 0.3673, 0.0576, 0.6787], ["N", 0.411, 0.7461, 0.4453], ["N", 0.9806, 0.9297, 0.8126], ["O", 0.7424, 0.2811, 0.9575], ["Mg", 0.0635, 0.555, 0.3957], ["Mg", 0.6626, 0.1582, 0.5972], ["O", 0.9399, 0.3961, 0.0385], ["O", 0.3111, 0.3756, 0.7441], ["O", 0.3068, 0.9118, 0.281], ["Mg", 0.9033, 0.0667, 0.4339], ["Mg", 0.8389, 0.3424, 0.4508], ["O", 0.9317, 0.757, 0.142], ["N", 0.5333, 0.2613, 0.511], ["Mg", 0.3026, 0.8279, 0.5901], ["O", 0.027, 0.2031, 0.7985], ["Mg", 0.2293, 0.9388, 0.128], ["Ti", 0.5879, 0.4193, 0.4507], ["N", 0.6008, 0.7165, 0.6383], ["Ti", 0.6476, 0.681, 0.7937], ["Mg", 0.2329, 0.4825, 0.1724], ["O", 0.6617, 0.0458, 0.9196], ["Mg", 0.2002, 0.2509, 0.7864], ["O", 0.3712, 0.7003, 0.9849], ["Mg", 0.6709, 0.1536, 0.0552], ["O", 0.5751, 0.8083, 0.8907], ["Mg", 0.4176, 0.1604, 0.9302], ["Mg", 0.1198, 0.0162, 0.5788], ["O", 0.9325, 0.0331, 0.6103], ["O", 0.7632, 0.2387, 0.7149], ["O", 0.9924, 0.3918, 0.3571], ["N", 0.4885, 0.1658, 0.7528], ["O", 0.1058, 0.5623, 0.0758], ["Mg", 0.5686, 0.9608, 0.8005], ["Mg", 0.7248, 0.8913, 0.9689], ["O", 0.8598, 0.9491, 0.3137], ["O", 0.4713, 0.115, 0.3272], ["O", 0.2679, 0.2616, 0.9495], ["O", 0.6729, 0.0847, 0.2094], ["Mg", 0.4918, 0.5861, 0.0482], ["Ti", 0.2038, 0.6821, 0.9878], ["O", 0.6929, 0.3629, 0.3343], ["N", 0.3996, 0.9141, 0.7442], ["N", 0.6154, 0.5976, 0.4023], ["Ti", 0.8454, 0.9173, 0.6974], ["Ti", 0.7069, 0.9352, 0.2474], ["O", 0.791, 0.7987, 0.8157], ["Mg", 0.0081, 0.4827, 0.6324], ["Mg", 0.3297, 0.4267, 0.9125], ["Mg", 0.7074, 0.5198, 0.2579], ["N", 0.3156, 0.021, 0.5255], ["O", 0.4484, 0.3702, 0.3225], ["O", 0.9677, 0.3241, 0.5721], ["O", 0.9023, 0.2039, 0.222], ["Ti", 0.4074, 0.238, 0.4091], ["O", 0.6921, 0.9806, 0.6631], ["O", 0.1456, 0.9508, 0.9736], ["Mg", 0.7898, 0.407, 0.7152], ["Mg", 0.9168, 0.2737, 0.9198], ["O", 0.3721, 0.4607, 0.073], ["Mg", 0.2514, 0.5306, 0.6977], ["Mg", 0.6569, 0.1936, 0.8348], ["O", 0.8651, 0.97, 0.0563], ["N", 0.224, 0.0684, 0.7816], ["O", 0.8429, 0.812, 0.5688], ["Ti", 0.4713, 0.6442, 0.5615], ["O", 0.8767, 0.5209, 0.2135], ["N", 0.6079, 0.884, 0.3718], ["O", 0.5067, 0.2154, 0.07], ["O", 0.9477, 0.4429, 0.7979], ["N", 0.3896, 0.9819, 0.008], ["O", 0.4605, 0.7054, 0.1956], ["O", 0.3494, 0.6709, 0.6674], ["O", 0.9187, 0.5837, 0.5156], ["Mg", 0.6517, 0.1888, 0.3429], ["Mg", 0.4292, 0.9527, 0.3959], ["Mg", 0.2859, 0.7318, 0.2781], ["O", 0.0088, 0.6667, 0.7026], ["Mg", 0.9863, 0.839, 0.2768], ["N", 0.1159, 0.839, 0.6117], ["Ti", 0.953, 0.0687, 0.1458], ["O", 0.7739, 0.1706, 0.4635], ["O", 0.0326, 0.7094, 0.9248], ["N", 0.1364, 0.332, 0.1786], ["O", 0.6205, 0.4847, 0.1143], ["O", 0.5319, 0.5852, 0.8583], ["Mg", 0.665, 0.8563, 0.5396], ["Mg", 0.4142, 0.7271, 0.8197], ["O", 0.1965, 0.766, 0.1208], ["Ti", 0.0704, 0.0575, 0.871], ["Mg", 0.7578, 0.4394, 0.0208], ["Mg", 0.1982, 0.041, 0.334], ["Mg", 0.0915, 0.2817, 0.4552], ["Mg", 0.4847, 0.8273, 0.0539], ["Ti", 0.2951, 0.9397, 0.8824], ["Ti", 0.9912, 0.7362, 0.5437], ["Ti", 0.1809, 0.2161, 0.0836], ["O", 0.0484, 0.7354, 0.3936]]}, "run_times": ["r²SCAN and HSE06 on the channel's crystal in our DFT code (4 atoms): 11 s on 16 vCPUs (Intel Xeon).", "melt, quench and vibrations of the glass with PET-MAD, 6 runs (124 atoms): 2,219 to 3,996 s each on 4 vCPUs (AMD EPYC).", "r²SCAN relaxation of the glass in our DFT code, 6 runs (124 atoms): 152 to 755 s each on 16 vCPUs (AMD EPYC, Intel Xeon).", "levels of the glass in our DFT code, once with HSE06 and twice with dielectric-dependent PBE0, 6 runs (124 atoms): 369 to 1,264 s each on 16 vCPUs (AMD EPYC, Intel Xeon).", "melt and quench of the insulator on the channel with PET-MAD, 10 runs (307 atoms): 850 to 2,741 s each on 16 vCPUs (AMD EPYC, Intel Xeon).", "r²SCAN relaxation of the stack in our DFT code, 10 runs (397 atoms): 374 to 1,146 s each on 16 vCPUs (Intel Xeon)."]}